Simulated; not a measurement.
{"material": "amorphous Al₀.₇Nb₀.₃O₁.₈ on Ga₂AsSb", "family": "amorphous insulators on silicon, germanium and other cubic channels", "design": {"channel": "Ga2AsSb", "host": "Al", "guest": "Nb", "share": 0.3, "nitrogen": 0}, "what": "one periodic stack of amorphous Al₀.₇Nb₀.₃O₁.₈ and Ga₂AsSb(001), with two interfaces", "formula": "Al39Ga48Nb17As20O113Sb20", "method": "A stack is periodic, with two abrupt interfaces on Ga₂AsSb(001), and has no native oxide, interlayer, hydrogen or fixed charge. Both of the channel's faces end in Ga. The insulator has just enough extra anions to take the electrons of the faces' cut bonds. The channel is an unstrained, ordered cell of eight atoms, and not a random alloy. The insulator was melted and quenched between the faces by the learned potential PET-MAD, with every mass set to 25 u, under restraints that keep the channel whole, its back bonds free of anions, the anions apart and the film unpolarised. Then r²SCAN relaxed it for up to about eight steps at one k-point, with the channel's inner planes held, and lined up the two sides by the potentials at their atoms. The insulator's edges are medians over 6 cells of the glass alone, which PET-MAD quenched and r²SCAN relaxed. They are from PBE0 with 1/ε∞ of exact exchange, in one snapshot of PET-MAD's zero-point and 300 K vibrations. The channel's edges are HSE06's at r²SCAN's lattice, with the valence edge raised as spin–orbit coupling raises r²SCAN's. The code is our DFT code, but for the channel's lattice and spin–orbit shift and the glass's ε∞, which are VASP's.", "check_against_measurements": {"summary": "This method failed its check, against internal photoemission from one group on 12 channels and photoemission from seven groups on silicon. Between channels, a change in the insulator's conduction edge over the channel's valence edge was 0.68 eV off (root mean square), where 0.5 was allowed and predicting no change gives 0.70. A change of insulator was 0.69 eV off for electrons, against 0.64, and 0.87 for holes, against 0.92. Without silica, both were about twice as far off as predicting no change. Against internal photoemission, the conduction edges of insulators other than silica lay 0.5 eV too low on silicon, on average, and 0.5 eV too high on germanium. Barriers for holes were 0.7 eV too high on average, and Al₂O₃'s and HfO₂'s on silicon 0.9 to 2.3 eV too high. Nine of the alloy channels weren't compared, SiGe among them. The channel's gap, which the barrier for electrons subtracts, is unchecked, as are the density, the permittivity and the bonds.", "properties": {}}, "caveats": ["The potential feels no long-range field, and it sets where the ions near the interface end up, and so the interface's dipole. Melting eight pairs again in r²SCAN moved their mean barriers by up to 0.7 eV, and the standard errors leave that out.", "A stack has a gap if r²SCAN gives it over 0.3 eV at its one k-point. The others are averaged in, and the mean is unsound if they are the majority.", "By our own rule, a cell is partly crystallised if its cations' strongest Bragg peak is over half a perfect crystal's. Glassy ones have 0.15 to 0.4 of it, and some lie between.", "The hybrid's gaps of these glasses can miss those of real films by about 2 eV either way. Silica's is 9.9 eV against a measured 8.9 (Afanas'ev and Stesmans, 2000)."], "this_stack": {"electron_barrier_ev": 2.013, "hole_barrier_ev": 3.575, "r2scan_gap_at_one_k_point_ev": 1.231}, "mean_of_all_stacks": {"electron_barrier_ev": 1.776, "hole_barrier_ev": 3.812, "percent_with_a_gap": 100.0}, "partly_crystallised": false, "strongest_bragg_peak_of_the_cations": 0.171, "mean_atom_of_the_channel_faces": {"bonds_to_insulator_anions": 1.938, "bonds_to_insulator_cations": 0.25, "bonds_along_the_face": 0.0, "share_with_under_four_bonds": 0.062}, "largest_force_left_ev_angstrom": 0.06, "quench_ps": 13.8, "structure_from_learned_potential": {"lattice_angstrom": [[11.814, 0.0, 0.0], [0.0, 11.814, 0.0], [0.0, 0.0, 34.049]], "sites_fractional": [["Ga", 0.037, 0.0184, 0.4201], ["Ga", 0.2194, 0.2289, 0.429], ["Ga", 0.0503, 0.5324, 0.4344], ["Ga", 0.2605, 0.7248, 0.4368], ["Ga", 0.5317, 0.0123, 0.4318], ["Ga", 0.709, 0.2541, 0.437], ["Ga", 0.4825, 0.4704, 0.4397], ["Ga", 0.7343, 0.785, 0.4303], ["As", 0.1292, 0.3807, 0.3897], ["Sb", 0.377, 0.1208, 0.3909], ["As", 0.139, 0.8636, 0.3904], ["Sb", 0.3931, 0.6195, 0.3905], ["As", 0.6135, 0.375, 0.3904], ["Sb", 0.8712, 0.1414, 0.3936], ["As", 0.6261, 0.8897, 0.383], ["Sb", 0.8747, 0.6348, 0.3963], ["Ga", 0.0111, 0.2555, 0.3474], ["Ga", 0.2421, 0.9979, 0.3468], ["Ga", 0.007, 0.7492, 0.3483], ["Ga", 0.2479, 0.5026, 0.3472], ["Ga", 0.5073, 0.2473, 0.3465], ["Ga", 0.7512, 0.0128, 0.3455], ["Ga", 0.5131, 0.7523, 0.3454], ["Ga", 0.7445, 0.5065, 0.35], ["As", 0.125, 0.125, 0.3036], ["Sb", 0.375, 0.375, 0.3036], ["As", 0.125, 0.625, 0.3036], ["Sb", 0.375, 0.875, 0.3036], ["As", 0.625, 0.125, 0.3036], ["Sb", 0.875, 0.375, 0.3036], ["As", 0.625, 0.625, 0.3036], ["Sb", 0.875, 0.875, 0.3036], ["Ga", 0.0087, 0.0, 0.2602], ["Ga", 0.2413, 0.25, 0.2602], ["Ga", 0.0087, 0.5, 0.2602], ["Ga", 0.2413, 0.75, 0.2602], ["Ga", 0.5087, 0.0, 0.2602], ["Ga", 0.7413, 0.25, 0.2602], ["Ga", 0.5087, 0.5, 0.2602], ["Ga", 0.7413, 0.75, 0.2602], ["As", 0.125, 0.375, 0.2168], ["Sb", 0.375, 0.125, 0.2168], ["As", 0.125, 0.875, 0.2168], ["Sb", 0.375, 0.625, 0.2168], ["As", 0.625, 0.375, 0.2168], ["Sb", 0.875, 0.125, 0.2168], ["As", 0.625, 0.875, 0.2168], ["Sb", 0.875, 0.625, 0.2168], ["Ga", 0.0087, 0.25, 0.1735], ["Ga", 0.2413, 0.0, 0.1735], ["Ga", 0.0087, 0.75, 0.1735], ["Ga", 0.2413, 0.5, 0.1735], ["Ga", 0.5087, 0.25, 0.1735], ["Ga", 0.7413, 0.0, 0.1735], ["Ga", 0.5087, 0.75, 0.1735], ["Ga", 0.7413, 0.5, 0.1735], ["As", 0.125, 0.125, 0.1301], ["Sb", 0.375, 0.375, 0.1301], ["As", 0.125, 0.625, 0.1301], ["Sb", 0.375, 0.875, 0.1301], ["As", 0.625, 0.125, 0.1301], ["Sb", 0.875, 0.375, 0.1301], ["As", 0.625, 0.625, 0.1301], ["Sb", 0.875, 0.875, 0.1301], ["Ga", 0.0091, 0.0008, 0.0861], ["Ga", 0.2438, 0.2532, 0.0838], ["Ga", 0.0032, 0.5116, 0.0851], ["Ga", 0.2459, 0.7412, 0.0876], ["Ga", 0.5018, 0.0106, 0.0851], ["Ga", 0.7479, 0.2419, 0.0877], ["Ga", 0.501, 0.5051, 0.0876], ["Ga", 0.7366, 0.7609, 0.0849], ["As", 0.1292, 0.3944, 0.0411], ["Sb", 0.3856, 0.146, 0.0368], ["As", 0.1359, 0.8749, 0.0481], ["Sb", 0.363, 0.6139, 0.0396], ["As", 0.6175, 0.368, 0.0527], ["Sb", 0.8801, 0.1256, 0.0392], ["As", 0.615, 0.8866, 0.041], ["Sb", 0.8762, 0.6465, 0.0403], ["Ga", 0.9845, 0.3004, 0.0049], ["Ga", 0.2749, 0.9776, 0.0071], ["Ga", 0.0356, 0.7581, 0.999], ["Ga", 0.2076, 0.5263, 0.9859], ["Ga", 0.5369, 0.2774, 0.9927], ["Ga", 0.7066, 0.039, 0.9985], ["Ga", 0.4812, 0.764, 0.0027], ["Ga", 0.7406, 0.4864, 0.0162], ["Al", 0.3852, 0.0434, 0.776], ["O", 0.1381, 0.3851, 0.6666], ["Al", 0.9583, 0.2281, 0.9192], ["O", 0.0211, 0.9523, 0.878], ["Al", 0.6618, 0.774, 0.8549], ["O", 0.081, 0.8119, 0.7974], ["O", 0.2191, 0.9494, 0.5166], ["O", 0.3259, 0.5867, 0.6887], ["Al", 0.9081, 0.502, 0.5103], ["O", 0.0588, 0.1645, 0.5281], ["O", 0.9955, 0.9229, 0.6584], ["O", 0.5862, 0.207, 0.7912], ["O", 0.8559, 0.3888, 0.0021], ["O", 0.7951, 0.8999, 0.4643], ["O", 0.2814, 0.4352, 0.7547], ["O", 0.9316, 0.3577, 0.7037], ["O", 0.4233, 0.0603, 0.8253], ["O", 0.4297, 0.627, 0.6022], ["O", 0.8065, 0.2665, 0.9241], ["O", 0.6018, 0.6763, 0.8208], ["Nb", 0.8934, 0.5707, 0.8736], ["Nb", 0.9802, 0.2635, 0.8196], ["Al", 0.4446, 0.5904, 0.6557], ["O", 0.3537, 0.1633, 0.7444], ["Nb", 0.904, 0.772, 0.8046], ["O", 0.3607, 0.4023, 0.463], ["O", 0.1749, 0.8275, 0.9174], ["Al", 0.8231, 0.7282, 0.6199], ["O", 0.7002, 0.4694, 0.9629], ["O", 0.5685, 0.695, 0.5309], ["O", 0.5333, 0.6892, 0.6743], ["O", 0.5684, 0.4972, 0.4847], ["O", 0.0067, 0.2595, 0.8724], ["Nb", 0.7896, 0.4071, 0.6924], ["O", 0.5194, 0.0792, 0.5623], ["O", 0.7451, 0.4057, 0.6403], ["O", 0.1383, 0.6673, 0.9719], ["O", 0.4183, 0.6809, 0.762], ["O", 0.0638, 0.8268, 0.5778], ["Al", 0.6508, 0.6174, 0.4959], ["Nb", 0.3265, 0.3583, 0.5155], ["Al", 0.1996, 0.4438, 0.7986], ["O", 0.9253, 0.0663, 0.5932], ["O", 0.3789, 0.3028, 0.6886], ["Nb", 0.0648, 0.6689, 0.5758], ["Al", 0.8033, 0.2654, 0.5202], ["O", 0.0007, 0.6014, 0.5333], ["O", 0.8215, 0.13, 0.4999], ["O", 0.2377, 0.7026, 0.5531], ["O", 0.6167, 0.7239, 0.4613], ["O", 0.9922, 0.6725, 0.8382], ["Nb", 0.7197, 0.1182, 0.9148], ["O", 0.276, 0.0538, 0.6856], ["O", 0.1919, 0.6437, 0.8704], ["Al", 0.7911, 0.9959, 0.5913], ["Al", 0.3068, 0.5772, 0.5755], ["O", 0.3117, 0.3947, 0.606], ["O", 0.8282, 0.0925, 0.8754], ["O", 0.34, 0.9445, 0.6119], ["O", 0.1342, 0.0529, 0.6096], ["Nb", 0.6802, 0.0483, 0.6787], ["O", 0.7549, 0.0002, 0.9471], ["O", 0.5462, 0.1221, 0.6923], ["Al", 0.6139, 0.3944, 0.5215], ["O", 0.4764, 0.9342, 0.7588], ["O", 0.1579, 0.2324, 0.7264], ["Al", 0.4086, 0.3233, 0.6364], ["O", 0.5396, 0.2841, 0.6108], ["O", 0.8052, 0.6441, 0.7837], ["O", 0.7004, 0.3062, 0.7213], ["O", 0.7759, 0.563, 0.5107], ["O", 0.8039, 0.7264, 0.8571], ["O", 0.1455, 0.6386, 0.453], ["O", 0.5926, 0.079, 0.8863], ["Al", 0.4009, 0.1503, 0.6877], ["O", 0.0115, 0.1644, 0.667], ["Nb", 0.2886, 0.628, 0.7396], ["O", 0.5705, 0.8095, 0.8932], ["O", 0.4833, 0.3923, 0.964], ["O", 0.0715, 0.9981, 0.7292], ["Al", 0.1361, 0.691, 0.8255], ["Al", 0.6967, 0.5677, 0.8108], ["O", 0.6304, 0.1628, 0.9715], ["O", 0.1849, 0.595, 0.7893], ["Al", 0.2932, 0.3066, 0.7299], ["O", 0.6408, 0.1152, 0.4526], ["O", 0.0249, 0.484, 0.8703], ["O", 0.7737, 0.5492, 0.7137], ["O", 0.9934, 0.1106, 0.811], ["O", 0.3574, 0.5012, 0.5351], ["O", 0.6332, 0.4528, 0.7876], ["O", 0.2792, 0.2177, 0.4784], ["Al", 0.0599, 0.2891, 0.6916], ["O", 0.9137, 0.3589, 0.5347], ["O", 0.0776, 0.3557, 0.7921], ["O", 0.7204, 0.9732, 0.5458], ["O", 0.8503, 0.8642, 0.6019], ["Nb", 0.6842, 0.3073, 0.7782], ["O", 0.1691, 0.3774, 0.5255], ["Al", 0.9688, 0.0271, 0.6914], ["Al", 0.5629, 0.5075, 0.9473], ["Al", 0.1746, 0.4916, 0.8809], ["O", 0.4121, 0.8337, 0.8275], ["O", 0.2422, 0.4174, 0.8453], ["Al", 0.8373, 0.4045, 0.9498], ["O", 0.0044, 0.1011, 0.9389], ["O", 0.1666, 0.5483, 0.5979], ["O", 0.6081, 0.4845, 0.5684], ["O", 0.9444, 0.6483, 0.6112], ["O", 0.9648, 0.4546, 0.4672], ["O", 0.6182, 0.893, 0.8254], ["Al", 0.4999, 0.6954, 0.9161], ["Nb", 0.4696, 0.9443, 0.5834], ["O", 0.505, 0.4567, 0.6476], ["O", 0.6814, 0.6822, 0.6087], ["O", 0.3788, 0.8748, 0.9828], ["O", 0.8244, 0.0596, 0.703], ["Al", 0.5698, 0.631, 0.578], ["O", 0.3571, 0.7313, 0.9239], ["Nb", 0.7207, 0.0086, 0.4933], ["O", 0.2202, 0.5201, 0.9302], ["O", 0.8733, 0.5363, 0.9253], ["Al", 0.1426, 0.8828, 0.7561], ["O", 0.3675, 0.1681, 0.634], ["O", 0.0699, 0.2964, 0.5961], ["O", 0.6879, 0.2752, 0.5526], ["Nb", 0.5113, 0.805, 0.7871], ["O", 0.65, 0.769, 0.7469], ["O", 0.2905, 0.1839, 0.547], ["Nb", 0.4896, 0.9641, 0.8608], ["Al", 0.2, 0.0851, 0.7295], ["O", 0.2078, 0.7615, 0.7334], ["Al", 0.2147, 0.6804, 0.9215], ["Al", 0.5063, 0.7976, 0.4956], ["Al", 0.0524, 0.3065, 0.5441], ["O", 0.5436, 0.6636, 0.9664], ["O", 0.863, 0.9152, 0.817], ["O", 0.7062, 0.0685, 0.6252], ["O", 0.5732, 0.8649, 0.6108], ["O", 0.8292, 0.2888, 0.8033], ["O", 0.9924, 0.3378, 0.9511], ["O", 0.5424, 0.5628, 0.9009], ["O", 0.3548, 0.7748, 0.4787], ["Al", 0.312, 0.8784, 0.9345], ["O", 0.5589, 0.9366, 0.4805], ["O", 0.7209, 0.3334, 0.4836], ["Al", 0.1688, 0.404, 0.6183], ["O", 0.784, 0.4959, 0.846], ["O", 0.639, 0.9033, 0.6812], ["O", 0.4267, 0.8562, 0.5394], ["Al", 0.614, 0.4126, 0.6153], ["O", 0.2467, 0.9879, 0.7678], ["Al", 0.285, 0.8174, 0.5246], ["Al", 0.5517, 0.2201, 0.5656], ["Al", 0.03, 0.1577, 0.6146], ["Nb", 0.0655, 0.9544, 0.9307], ["Nb", 0.1993, 0.1088, 0.5131], ["Al", 0.0044, 0.932, 0.6085], ["Nb", 0.7765, 0.7121, 0.7267], ["Al", 0.6245, 0.777, 0.6515], ["O", 0.1294, 0.1049, 0.4498], ["O", 0.3862, 0.959, 0.9002], ["O", 0.214, 0.9948, 0.9564], ["O", 0.4878, 0.3061, 0.5282], ["O", 0.9805, 0.8611, 0.9624], ["O", 0.7774, 0.7422, 0.6706], ["Al", 0.9279, 0.0188, 0.8461], ["O", 0.9018, 0.794, 0.7466], ["Al", 0.2657, 0.0583, 0.633]]}, "structure_after_r2scan": {"lattice_angstrom": [[11.814, 0.0, 0.0], [0.0, 11.814, 0.0], [0.0, 0.0, 34.049]], "sites_fractional": [["Ga", 0.0353, 0.0098, 0.4217], ["Ga", 0.2246, 0.2214, 0.4292], ["Ga", 0.0448, 0.5217, 0.4355], ["Ga", 0.2549, 0.7137, 0.4369], ["Ga", 0.5284, 0.0001, 0.4322], ["Ga", 0.7088, 0.2389, 0.437], ["Ga", 0.4778, 0.4564, 0.4388], ["Ga", 0.7316, 0.7733, 0.4299], ["As", 0.1294, 0.3741, 0.3908], ["Sb", 0.3774, 0.1127, 0.3906], ["As", 0.1371, 0.8575, 0.3908], ["Sb", 0.3914, 0.612, 0.3912], ["As", 0.6128, 0.3647, 0.3911], ["Sb", 0.8725, 0.135, 0.3944], ["As", 0.6249, 0.882, 0.383], ["Sb", 0.8738, 0.6277, 0.3966], ["Ga", 0.01, 0.2532, 0.3477], ["Ga", 0.2389, 0.9938, 0.3467], ["Ga", 0.0034, 0.7456, 0.3482], ["Ga", 0.2451, 0.4989, 0.3475], ["Ga", 0.505, 0.2431, 0.3462], ["Ga", 0.7491, 0.0095, 0.3459], ["Ga", 0.5088, 0.747, 0.3456], ["Ga", 0.7419, 0.5022, 0.3502], ["As", 0.125, 0.125, 0.3036], ["Sb", 0.375, 0.375, 0.3036], ["As", 0.125, 0.625, 0.3036], ["Sb", 0.375, 0.875, 0.3036], ["As", 0.625, 0.125, 0.3036], ["Sb", 0.875, 0.375, 0.3036], ["As", 0.625, 0.625, 0.3036], ["Sb", 0.875, 0.875, 0.3036], ["Ga", 0.0087, 0.0, 0.2602], ["Ga", 0.2413, 0.25, 0.2602], ["Ga", 0.0087, 0.5, 0.2602], ["Ga", 0.2413, 0.75, 0.2602], ["Ga", 0.5087, 0.0, 0.2602], ["Ga", 0.7413, 0.25, 0.2602], ["Ga", 0.5087, 0.5, 0.2602], ["Ga", 0.7413, 0.75, 0.2602], ["As", 0.125, 0.375, 0.2168], ["Sb", 0.375, 0.125, 0.2168], ["As", 0.125, 0.875, 0.2168], ["Sb", 0.375, 0.625, 0.2168], ["As", 0.625, 0.375, 0.2168], ["Sb", 0.875, 0.125, 0.2168], ["As", 0.625, 0.875, 0.2168], ["Sb", 0.875, 0.625, 0.2168], ["Ga", 0.0087, 0.25, 0.1735], ["Ga", 0.2413, 0.0, 0.1735], ["Ga", 0.0087, 0.75, 0.1735], ["Ga", 0.2413, 0.5, 0.1735], ["Ga", 0.5087, 0.25, 0.1735], ["Ga", 0.7413, 0.0, 0.1735], ["Ga", 0.5087, 0.75, 0.1735], ["Ga", 0.7413, 0.5, 0.1735], ["As", 0.125, 0.125, 0.1301], ["Sb", 0.375, 0.375, 0.1301], ["As", 0.125, 0.625, 0.1301], ["Sb", 0.375, 0.875, 0.1301], ["As", 0.625, 0.125, 0.1301], ["Sb", 0.875, 0.375, 0.1301], ["As", 0.625, 0.625, 0.1301], ["Sb", 0.875, 0.875, 0.1301], ["Ga", 0.0079, 0.001, 0.0862], ["Ga", 0.2429, 0.2527, 0.0842], ["Ga", 0.002, 0.5118, 0.0851], ["Ga", 0.2452, 0.7412, 0.0879], ["Ga", 0.5009, 0.0103, 0.0855], ["Ga", 0.7492, 0.2407, 0.0881], ["Ga", 0.5009, 0.5042, 0.0879], ["Ga", 0.7364, 0.7605, 0.0852], ["As", 0.1282, 0.3931, 0.0409], ["Sb", 0.3816, 0.1419, 0.0371], ["As", 0.1329, 0.8726, 0.0482], ["Sb", 0.3599, 0.6105, 0.0401], ["As", 0.6143, 0.3629, 0.0537], ["Sb", 0.8784, 0.1234, 0.0386], ["As", 0.6129, 0.8845, 0.0414], ["Sb", 0.872, 0.6436, 0.0398], ["Ga", 0.9819, 0.2981, 0.0051], ["Ga", 0.272, 0.9732, 0.0072], ["Ga", 0.0325, 0.7539, 1.0], ["Ga", 0.2061, 0.522, 0.9867], ["Ga", 0.5309, 0.2707, 0.9943], ["Ga", 0.7041, 0.0353, 0.9998], ["Ga", 0.4785, 0.7606, 0.0037], ["Ga", 0.7376, 0.4814, 0.0171], ["Al", 0.3827, 0.0249, 0.7756], ["O", 0.1346, 0.3643, 0.6671], ["Al", 0.9505, 0.2214, 0.9193], ["O", 0.0138, 0.9377, 0.879], ["Al", 0.6565, 0.7565, 0.8549], ["O", 0.0756, 0.7964, 0.797], ["O", 0.2198, 0.9316, 0.5173], ["O", 0.3237, 0.5675, 0.6891], ["Al", 0.9033, 0.4819, 0.5104], ["O", 0.0586, 0.143, 0.5287], ["O", 0.9896, 0.9016, 0.6587], ["O", 0.5721, 0.1904, 0.7879], ["O", 0.8521, 0.384, 0.0028], ["O", 0.7938, 0.884, 0.4648], ["O", 0.2753, 0.4157, 0.7557], ["O", 0.9257, 0.3363, 0.7031], ["O", 0.4191, 0.0417, 0.8249], ["O", 0.426, 0.6073, 0.6026], ["O", 0.7987, 0.2556, 0.9254], ["O", 0.5978, 0.6576, 0.8214], ["Nb", 0.8863, 0.5577, 0.8738], ["Nb", 0.9674, 0.248, 0.8182], ["Al", 0.4427, 0.5721, 0.6559], ["O", 0.3481, 0.1448, 0.7444], ["Nb", 0.8978, 0.7556, 0.8032], ["O", 0.3548, 0.3871, 0.4615], ["O", 0.1693, 0.8193, 0.9188], ["Al", 0.8191, 0.7066, 0.6189], ["O", 0.6912, 0.4573, 0.9645], ["O", 0.5652, 0.6768, 0.5304], ["O", 0.5304, 0.672, 0.6743], ["O", 0.5638, 0.4807, 0.4841], ["O", 0.9854, 0.2552, 0.871], ["Nb", 0.7848, 0.388, 0.6908], ["O", 0.5169, 0.0629, 0.5629], ["O", 0.7429, 0.3863, 0.6386], ["O", 0.1343, 0.6612, 0.9732], ["O", 0.4125, 0.6598, 0.7629], ["O", 0.0597, 0.8073, 0.5779], ["Al", 0.6475, 0.6, 0.4952], ["Nb", 0.3249, 0.3383, 0.514], ["Al", 0.1923, 0.4272, 0.7994], ["O", 0.9219, 0.0453, 0.5933], ["O", 0.3778, 0.2868, 0.6898], ["Nb", 0.0609, 0.6498, 0.5749], ["Al", 0.7999, 0.2469, 0.5209], ["O", 0.9936, 0.5857, 0.5325], ["O", 0.8185, 0.1116, 0.5011], ["O", 0.2353, 0.6806, 0.5543], ["O", 0.6158, 0.7084, 0.4611], ["O", 0.9846, 0.6498, 0.8344], ["Nb", 0.7137, 0.1064, 0.9159], ["O", 0.2731, 0.0356, 0.6854], ["O", 0.1834, 0.6357, 0.8708], ["Al", 0.7869, 0.9759, 0.5906], ["Al", 0.3023, 0.5503, 0.5771], ["O", 0.3084, 0.3872, 0.6083], ["O", 0.8208, 0.0776, 0.8762], ["O", 0.3411, 0.93, 0.6127], ["O", 0.131, 0.0314, 0.6102], ["Nb", 0.6783, 0.0294, 0.6787], ["O", 0.7514, 0.9914, 0.9487], ["O", 0.5406, 0.0995, 0.6915], ["Al", 0.6125, 0.3793, 0.5208], ["O", 0.4726, 0.9143, 0.759], ["O", 0.1527, 0.213, 0.7266], ["Al", 0.4053, 0.3092, 0.6372], ["O", 0.5325, 0.2675, 0.6102], ["O", 0.7988, 0.6276, 0.7833], ["O", 0.6912, 0.2882, 0.7184], ["O", 0.7686, 0.5384, 0.5117], ["O", 0.7997, 0.7112, 0.8571], ["O", 0.1384, 0.631, 0.454], ["O", 0.5875, 0.0596, 0.8874], ["Al", 0.3967, 0.1335, 0.6876], ["O", 0.0087, 0.1437, 0.6665], ["Nb", 0.2836, 0.6079, 0.7398], ["O", 0.5649, 0.7957, 0.8928], ["O", 0.4727, 0.388, 0.9677], ["O", 0.0687, 0.9793, 0.7289], ["Al", 0.1291, 0.6753, 0.8249], ["Al", 0.6925, 0.5485, 0.8102], ["O", 0.6253, 0.1557, 0.9726], ["O", 0.1797, 0.578, 0.7895], ["Al", 0.2877, 0.2885, 0.73], ["O", 0.6379, 0.1011, 0.4534], ["O", 0.0202, 0.4758, 0.8747], ["O", 0.7699, 0.5281, 0.714], ["O", 0.9886, 0.095, 0.8125], ["O", 0.3549, 0.4786, 0.5361], ["O", 0.6266, 0.4355, 0.7865], ["O", 0.288, 0.1966, 0.4777], ["Al", 0.0546, 0.2682, 0.6915], ["O", 0.9124, 0.339, 0.5347], ["O", 0.0688, 0.3411, 0.7926], ["O", 0.7151, 0.9535, 0.5457], ["O", 0.8452, 0.8441, 0.6019], ["Nb", 0.6721, 0.2894, 0.7752], ["O", 0.167, 0.3559, 0.5238], ["Al", 0.9647, 0.0073, 0.6911], ["Al", 0.5549, 0.4996, 0.9496], ["Al", 0.1699, 0.4832, 0.8823], ["O", 0.4076, 0.8137, 0.8278], ["O", 0.2343, 0.4067, 0.8466], ["Al", 0.8285, 0.3949, 0.9507], ["O", 0.0018, 0.0954, 0.9379], ["O", 0.1573, 0.5268, 0.5977], ["O", 0.6022, 0.4667, 0.5682], ["O", 0.9411, 0.6278, 0.6107], ["O", 0.9634, 0.4373, 0.4677], ["O", 0.6138, 0.8748, 0.825], ["Al", 0.4931, 0.685, 0.9173], ["Nb", 0.4682, 0.9271, 0.5831], ["O", 0.5053, 0.4387, 0.6485], ["O", 0.6763, 0.6631, 0.608], ["O", 0.3753, 0.8697, 0.9833], ["O", 0.8216, 0.0425, 0.7035], ["Al", 0.5642, 0.6125, 0.5773], ["O", 0.3512, 0.7225, 0.9254], ["Nb", 0.7172, 0.9916, 0.4931], ["O", 0.217, 0.514, 0.9312], ["O", 0.8584, 0.5261, 0.9251], ["Al", 0.1393, 0.8647, 0.7556], ["O", 0.3584, 0.1567, 0.6345], ["O", 0.069, 0.2758, 0.5958], ["O", 0.6858, 0.2593, 0.5537], ["Nb", 0.5055, 0.7851, 0.7875], ["O", 0.6425, 0.7467, 0.7466], ["O", 0.2874, 0.169, 0.5462], ["Nb", 0.4869, 0.9483, 0.861], ["Al", 0.1973, 0.0663, 0.7293], ["O", 0.2041, 0.7423, 0.7336], ["Al", 0.2087, 0.673, 0.922], ["Al", 0.5029, 0.7805, 0.4952], ["Al", 0.0515, 0.2856, 0.5432], ["O", 0.5392, 0.6576, 0.9675], ["O", 0.8594, 0.8986, 0.817], ["O", 0.7052, 0.0494, 0.6255], ["O", 0.5713, 0.8485, 0.6112], ["O", 0.8172, 0.267, 0.7995], ["O", 0.9848, 0.3317, 0.9509], ["O", 0.5332, 0.5514, 0.9028], ["O", 0.3515, 0.7569, 0.4795], ["Al", 0.3062, 0.8705, 0.9353], ["O", 0.5547, 0.9203, 0.4806], ["O", 0.7179, 0.3154, 0.4843], ["Al", 0.1631, 0.3851, 0.6187], ["O", 0.7816, 0.4782, 0.8452], ["O", 0.6422, 0.8831, 0.6813], ["O", 0.4242, 0.8358, 0.5403], ["Al", 0.6103, 0.3939, 0.6144], ["O", 0.2441, 0.9684, 0.7673], ["Al", 0.2821, 0.7969, 0.5256], ["Al", 0.5484, 0.2041, 0.5649], ["Al", 0.0277, 0.1366, 0.6138], ["Nb", 0.0612, 0.9478, 0.9313], ["Nb", 0.1988, 0.0905, 0.5115], ["Al", 0.999, 0.911, 0.6087], ["Nb", 0.7692, 0.6922, 0.7259], ["Al", 0.6218, 0.7583, 0.6508], ["O", 0.1302, 0.0959, 0.4509], ["O", 0.3817, 0.945, 0.8996], ["O", 0.2108, 0.9892, 0.9564], ["O", 0.4873, 0.2884, 0.5269], ["O", 0.976, 0.8586, 0.9642], ["O", 0.7743, 0.7193, 0.6698], ["Al", 0.9207, 0.0032, 0.8471], ["O", 0.8941, 0.7769, 0.7457], ["Al", 0.2626, 0.0419, 0.6329]]}, "definitions": "The barrier for holes is the channel's valence edge less the insulator's, and that for electrons is the insulator's conduction edge less the channel's. By our own rule, the glass's valence edge passes over one filled level for every 20 anions, which in oxides usually puts it 0.2 to 0.7 eV under the highest, and with nitrogen can put it further. Its conduction edge passes over up to as many empty levels that are spread over fewer than ten atoms.", "run_times": ["r²SCAN and HSE06 on the channel's crystal in our DFT code (8 atoms): 91 s on 16 vCPUs (AMD EPYC).", "melt, quench and vibrations of the glass with PET-MAD, 6 runs (112 atoms): 2,189 to 4,916 s each on 4 vCPUs (AMD EPYC).", "r²SCAN relaxation of the glass in our DFT code, 6 runs (112 atoms): 214 to 673 s each on 16 vCPUs (AMD EPYC, Intel Xeon).", "levels of the glass in our DFT code, once with HSE06 and twice with dielectric-dependent PBE0, 6 runs (112 atoms): 176 to 560 s each on 16 vCPUs (AMD EPYC, Intel Xeon).", "melt and quench of the insulator on the channel with PET-MAD, 10 runs (257 atoms): 615 to 1,809 s each on 16 vCPUs (AMD EPYC, Intel Xeon).", "r²SCAN relaxation of the stack in our DFT code, 10 runs (257 atoms): 225 to 417 s each on 16 vCPUs (AMD EPYC, Intel Xeon)."]}